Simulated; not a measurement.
{"formula": "Rb2CuCl3", "space_group": "Pnma", "property": "refractive index and optical absorption", "method": {"name": "r²SCAN+rVV10 by independent particles, moved to HSE06's gap, without excitons, local fields, phonons or spin–orbit coupling", "program": "dft", "known_error": "In our tests on 54 crystals with direct gaps over 1.2 eV, it missed the refractive index measured below the gap by 3% on average, while Abbe numbers were about a quarter too high, and absorption near the edge was often only half the measured."}, "notes": ["The onsets share the error of HSE06's gap. In our tests on 80 compounds of Cu or Ag, HSE06 missed the measured gap by 0.35 eV on average, and was usually too narrow.", "The remaining notes are on the crystal's structure and ground state.", "r²SCAN binds monovalent Cu in halides too weakly against divalent Cu and the metal, by 0.3 to 0.5 eV for each Cu atom in our tests against measurement. So it makes the real CuCl, CuBr and CuI unstable, and halides with less Cu too stable.", "r²SCAN+rVV10 puts Cu's and Ag's filled d levels too high, so such a compound's gap is typically 1 to 2 eV too narrow, and can close."], "structure": {"cell": {"a": 12.412, "b": 4.136, "c": 12.903}, "sites": [["Rb", "4c", 0.0141, 0.25, 0.1727], ["Rb", "4c", 0.1718, 0.25, 0.5273], ["Cu", "4c", 0.2559, 0.25, 0.8088], ["Cl", "4c", 0.1401, 0.25, 0.9501], ["Cl", "4c", 0.274, 0.25, 0.2223], ["Cl", "4c", 0.4353, 0.25, 0.8607]], "relaxed_in": "r²SCAN+rVV10", "starting_structure": "a calculated one from the Materials Project"}, "values": {"refractive_index_at_long_wavelengths": 1.67, "electronic_permittivity": 2.8, "refractive_index_at_589_nm": 1.7, "refractive_index_at_589_nm_by_polarisation": {"along a": 1.69, "along b": 1.72, "along c": 1.69}, "birefringence_at_long_wavelengths": 0.025, "birefringence_at_589_nm": 0.032, "abbe_number": 39, "onset_of_direct_absorption_at_1_per_μm_eV": 4.05, "onset_above_band_gap_eV": 0.12, "onset_of_direct_absorption_at_10_per_μm_eV": 6.08, "direct_absorption_at_589_nm_per_μm": 0, "efficiency_of_an_ideal_solar_cell_0.5_μm_thick_by_direct_absorption_percent": 0.0}, "ground_state": {"method": "r²SCAN+rVV10", "program": "dft", "energy_above_hull_meV_per_atom": 5, "magnetic_order": "none"}, "notes_on_the_results": {"notes": ["Every transition is moved up by 1.47 eV, which makes the least direct gap 3.93 eV, as in HSE06. That is also its band gap.", "The transition across r²SCAN+rVV10's least direct gap, at Γ, is weak: its Kane energy 2|p|²/m is 0.15 eV, as a mean over polarisations (0.05 along a, 0.00 along b and 0.40 along c). That is summed over the 3 transitions within about 0.03 eV of the lowest. The first transition at that point whose mean Kane energy is 1 eV or more lies 0.95 eV higher.", "Some polarisation reaches 1 per μm at 4.01 eV, and at 4.23 eV all of them do, a spread of 0.22 eV. By axis, it is first reached at 4.23 eV along a, 4.01 eV along b and 4.22 eV along c.", "Up to 11 eV, the mean ε₂, smoothed, has peaks of 0.57 at 5.0 eV, 1.2 at 6.5 eV and 3.7 at 10.6 eV."]}, "run_times": {"this_property": ["HSE06 single point with band energies (24 atoms, 12 k-points, bands at 4 k-points): 41 s on 32 vCPUs (AMD EPYC).", "r²SCAN+rVV10 single point with independent-particle optics (24 atoms, 32 k-points, 118 empty bands): 22 min on 4 vCPUs (AMD EPYC).", "r²SCAN+rVV10 single point with independent-particle optics (24 atoms, 32 k-points, 1 k-point for the optics, 44 empty bands): 23 s on 16 vCPUs (AMD EPYC).", "Together these used 1.9 vCPU-hours."]}}